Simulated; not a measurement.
{"formula": "Sr2Ag4ZnSn3", "space_group": "P-4m2", "property": "Bader charges", "method": {"name": "r²SCAN, with Bader's analysis of the density", "program": "our DFT code", "known_error": "In our tests on over 100 crystals, our DFT code's and VASP's mean charges of an element differed by 0.01 e in the median, and by about 0.3 e at most, in perchlorates, where our DFT code's match a calculation with all the electrons."}, "notes": ["Sites are numbered by element in the order of the structure's list, and are given only where an element's atoms differ by 0.05 e or more.", "A Bader charge is not an oxidation state: in a salt it's usually smaller, and in an alloy it also counts how the atoms share the space.", "Our own script averages the atoms' charges, and gives any maximum of the density on a bond between two like atoms of a non-metal or metalloid to those atoms.", "Electrons between the atoms, as in an electride, count as an atom's unless the density has a maximum there.", "The values leave out spin–orbit coupling."], "structure": {"cell": {"a": 4.631, "c": 11.433}, "sites": [["Sr", "2g", 0, 0.5, 0.2479], ["Ag", "1a", 0, 0, 0], ["Ag", "1b", 0.5, 0.5, 0], ["Ag", "2g", 0, 0.5, 0.6266], ["Zn", "1c", 0.5, 0.5, 0.5], ["Sn", "1d", 0, 0, 0.5], ["Sn", "2g", 0, 0.5, 0.8639]], "relaxed_in": "r²SCAN", "starting_structure": "a calculated one from the Alexandria database"}, "values": {"mean_charges_e": {"Sr": 1.42, "Ag": -0.57, "Zn": 0.08, "Sn": -0.22}, "charges_of_unlike_sites_e": {"Ag1": -0.43, "Ag2": -0.43, "Ag3": -0.71, "Sn1": -0.1, "Sn2": -0.27}, "mean_basin_volumes_Å3": {"Sr": 20.7, "Ag": 24.7, "Zn": 19.8, "Sn": 28.4}}, "ground_state": {"method": "r²SCAN", "program": "our DFT code", "energy_above_hull_meV_per_atom": 49, "magnetic_order": "none"}, "run_times": {"this_property": ["Our DFT code, r²SCAN single point with Bader charges (10 atoms, 384 k-points): 63 s on 4 vCPUs (AMD EPYC)."]}}